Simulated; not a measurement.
{"formula": "AgMg2GaTe4", "space_group": "I-42m", "property": "lattice thermal conductivity", "of": {"temperature_K": 300}, "method": {"name": "the phonons' Boltzmann equation with three-phonon, four-phonon and isotope scattering, and wave-like tunnelling between branches, on forces from r²SCAN+rVV10", "program": "The DFT code, phono3py 4.13 and FourPhonon 1.3, with our own scripts for the force constants", "known_error": "In our test of r²SCAN near 300 K on 44 crystals that are bonded in three dimensions, it lay typically 13% above single crystals' measured values and 50% above polycrystals', and one in ten was off by a factor of 2."}, "notes": ["The crystal is taken as perfectly ordered, and any mixing of its elements on one kind of site, as in a solid solution, would usually lower the conductivity, and greatly if their masses differ widely.", "The conductivity is a mean over directions, for the perfect lattice as it is at 0 K, whether or not that survives to this temperature.", "The force constants were fitted to the forces in 140 randomly displaced supercells, with Born charges found by perturbation theory with r²SCAN.", "The strongest bonds set the cubic forces' share, which says little of a loosely held atom.", "The carriers' medians are weighted by the heat that each mode carries, and that of the free path needn't be the product of the other two. These medians follow whichever modes still carry the heat, so more scattering can raise them.", "Branches are counted from the lowest at each wavevector.", "The phonons' mesh has 1,210 wavevectors, and a listed mode's share of the heat is that of all its equivalent wavevectors together. The modes nearest Γ also stand for the longer waves that the mesh misses, so their shares, and those of the lowest frequencies, depend on the mesh. The four-phonon rates are sampled at random, so the lifetime and share of a mode that is scattered mostly that way can be far off.", "Tunnelling between branches is in the conductivity, and is left out of the shares of the heat and of the medians.", "The grains' walls are taken to scatter every phonon. The values by axis within one grain have the bulk crystal's tunnelling.", "Wavevectors q are in the reciprocal axes of the conventional cell.", "The values leave out spin–orbit coupling.", "The remaining notes are on the crystal's structure and ground state.", "r²SCAN+rVV10 puts Cu's and Ag's filled d levels too high, so such a compound's gap is typically 0.6 to 1.1 eV too narrow, and can close.", "With spin–orbit coupling a gap in r²SCAN+rVV10 is usually too narrow, so it needn't be nearer the real one than the gap without."], "values": {"conductivity_W_per_m_K": 2.6, "conductivity_by_axis_W_per_m_K": {"a": 2.6, "b": 2.6, "c": 2.5}, "isotopically_pure_conductivity_W_per_m_K": 2.6, "conductivity_in_100_nm_grains_W_per_m_K": 1.4, "conductivity_by_axis_within_one_100_nm_grain_W_per_m_K": {"a": 1.5, "b": 1.5, "c": 1.3}, "frequency_below_which_heat_is_carried_in_100_nm_grains_cm-1": {"50%": 34, "90%": 86}, "percent_of_heat_by_the_lowest_three_branches_in_100_nm_grains": 56, "lattice_thermal_diffusivity_mm2_per_s": 2.1, "isochoric_heat_capacity_MJ_per_m3_K": 1.24, "heat_carriers": {"median_free_path_nm": 76, "median_speed_km_per_s": 1.6, "median_lifetime_ps": 46, "percent_of_heat_capacity_that_carries_half_the_heat": 0.64}, "frequency_below_which_heat_is_carried_cm-1": {"50%": 24, "90%": 67}, "percent_of_heat_by_frequency_cm-1": {"0 to 10": 12, "10 to 20": 31, "20 to 30": 22, "30 to 40": 9, "40 to 50": 7, "50 to 60": 5, "60 to 70": 5, "70 to 80": 2, "80 to 90": 3, "over 90": 5}, "percent_of_heat_by_branch": {"1": 30, "2": 29, "3": 15, "4": 3, "5": 5, "6": 2, "7 to 24": 16}, "modes_that_carry_the_most_heat": [{"branch": 1, "at": "q = (1/11, 0, 0)", "equivalent_wavevectors": 4, "frequency_cm-1": 9, "speed_km_per_s": 1.9, "lifetime_ps": 380, "percent_of_heat": 5.2}, {"branch": 3, "at": "q = (1/11, 0, 0)", "equivalent_wavevectors": 4, "frequency_cm-1": 16, "speed_km_per_s": 3.3, "lifetime_ps": 93, "percent_of_heat": 3.8}, {"branch": 2, "at": "q = (1/11, 0, 1/5)", "equivalent_wavevectors": 8, "frequency_cm-1": 15, "speed_km_per_s": 2.0, "lifetime_ps": 120, "percent_of_heat": 3.4}, {"branch": 3, "at": "q = (1/11, 0, 1/5)", "equivalent_wavevectors": 8, "frequency_cm-1": 25, "speed_km_per_s": 3.2, "lifetime_ps": 46, "percent_of_heat": 3.3}, {"branch": 2, "at": "q = (1/11, 0, 0)", "equivalent_wavevectors": 4, "frequency_cm-1": 9, "speed_km_per_s": 1.9, "lifetime_ps": 230, "percent_of_heat": 3.2}, {"branch": 1, "at": "q = (0, 0, 1/5)", "equivalent_wavevectors": 2, "frequency_cm-1": 10, "speed_km_per_s": 1.9, "lifetime_ps": 320, "percent_of_heat": 2.5}, {"branch": 2, "at": "q = (0, 0, 1/5)", "equivalent_wavevectors": 2, "frequency_cm-1": 10, "speed_km_per_s": 1.9, "lifetime_ps": 320, "percent_of_heat": 2.5}, {"branch": 1, "at": "q = (1/11, 0, 1/5)", "equivalent_wavevectors": 8, "frequency_cm-1": 10, "speed_km_per_s": 1.3, "lifetime_ps": 200, "percent_of_heat": 2.5}], "heat_capacity_weighted_anharmonic_linewidth_percent_of_frequency": 1.5, "cubic_forces_at_classical_thermal_displacements_percent_of_harmonic": 22, "four_phonon_percent_of_heat_carrying_phonons_scattering": 23, "tunnelling_percent_of_conductivity": 3}, "structure": {"cell": {"a": 6.403, "c": 12.398}, "sites": [["Ag", "2a", 0, 0, 0], ["Mg", "4d", 0, 0.5, 0.25], ["Ga", "2b", 0, 0, 0.5], ["Te", "8i", 0.2383, 0.2383, 0.3792]], "relaxed_in": "r²SCAN+rVV10", "starting_structure": "a calculated one from the Alexandria database"}, "ground_state": {"method": "r²SCAN+rVV10", "program": "dft", "energy_above_hull_meV_per_atom": 15, "magnetic_order": "none"}, "notes_on_the_results": {"notes": ["The conductivity would be 35% higher without four-phonon scattering, and 1% lower in the relaxation-time approximation.", "Our own correction for the longest sound waves, which phono3py's mesh samples poorly, gives 14% of the conductivity.", "Tunnelling isn't calculated again for the mean values without four-phonon scattering, with one isotope of each element and in grains, but is held at 0.07 W/(m K).", "By the fitted force constants, the lowest optical mode at Γ is 38 cm⁻¹, moving the atoms mostly perpendicular to c, with 58% of its kinetic energy on Te and 33% on Ag; and the lowest mode of the waves that double the cell, at q = (1/2, 1/2, 0), is 29 cm⁻¹, moving the atoms mostly perpendicular to c, with 49% of its kinetic energy on Te and 41% on Ag. Under 40 cm⁻¹ the fit can be off by tens of cm⁻¹, and can hide a weak instability.", "A separate calculation of its harmonic spectrum, by frozen waves, found no imaginary mode at its own wavevectors."]}, "run_times": {"this_property": ["Drawing of randomly displaced supercells: 1 s on 4 vCPUs (AMD EPYC).", "r²SCAN+rVV10 single point, 128 runs: from 8 s (32 atoms, 2×2×2 k-mesh) to 26 s (40 atoms, 16 k-points) on 16 vCPUs (AMD EPYC), summing to 30 min.", "r²SCAN+rVV10 single point, 16 runs (24 atoms, 9 k-points): 20 to 27 s each on 4 vCPUs (AMD EPYC), summing to 6.5 min.", "r²SCAN DFPT permittivity and Born charges with their ground state (8 atoms, 75 k-points, 7×7×7 k-mesh for the density and further k-points of its own for the field's response): 56 s on 16 vCPUs (AMD EPYC).", "phono3py and FourPhonon, phonon Boltzmann transport with three-phonon scattering and randomly sampled four-phonon processes, after a fit of force constants to given forces (8 atoms, 1,210 three-phonon q-points): 2.1 min on 16 vCPUs (AMD EPYC).", "Together these used 9.3 vCPU-hours."]}}